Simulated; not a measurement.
{"formula": "AgNi2S4", "space_group": "Fd-3m", "property": "magnetocrystalline anisotropy and orbital moments", "method": {"name": "r²SCAN with spin–orbit coupling, by second variation with a local stand-in for r²SCAN's exchange–correlation kernel in the spins' response", "program": "dft", "known_error": "We haven't tested its orbital moments against measurements."}, "notes": ["Orbital moments are means over a site's atoms, within atomic spheres, in second variation, and positive where parallel to the atom's spin.", "The finest k-mesh has 216 points, with 135 empty bands and a smearing of 0.1 eV.", "The remaining notes are on the crystal's structure and ground state.", "Without a U, r²SCAN can turn an insulating sulfide or selenide with moments into a metal, as r²SCAN did GaV₄S₈ in our tests, though most such metals had no gap in HSE06 either.", "r²SCAN can give a metal moments that are too large, or that the real one lacks, and can choose the wrong order."], "caution": "The crystal's structure or ground state is in some doubt; see the notes after the results.", "values": {"anisotropy_constant_MJ_per_m3": null, "spin_magnetisation_T": 0.1, "orbital_moments_μB": {"spins along a": {"Ag": 0.004, "Ni": 0.024}}}, "structure": {"origin_choice": 2, "cell": {"a": 9.837}, "sites": [["Ag", "8a", 0.125, 0.125, 0.125], ["Ni", "16d", 0.5, 0.5, 0.5], ["S", "32e", 0.2673, 0.2673, 0.2673]], "relaxed_in": "r²SCAN", "starting_structure": "a calculated one from the Alexandria database"}, "ground_state": {"method": "r²SCAN", "program": "dft", "energy_above_hull_meV_per_atom": 58, "magnetic_order": "ferromagnetic"}, "notes_on_the_results": {"notes": ["Spin–orbit coupling is added to the collinear state by second variation. In r²SCAN the spin moments within atomic spheres are Ni 0.51 μB.", "The crystal and its order are cubic, so to second order in the coupling no direction is favoured. The fourth-order constant that is left isn't calculated. In a metal it is usually some hundredths of a MJ/m³, but can be much more where an atom has a large orbital moment.", "The remaining notes are on the crystal's structure and ground state.", "The Ni ions lie on a symmetry axis and, by a rough count from the net moment, may have their d level partly filled, and no run started from a Jahn–Teller distortion that alternates from ion to ion. So r²SCAN could have missed a gap that needs such a distortion, or an order of the orbitals or charges."]}, "run_times": {"this_property": ["r²SCAN single point with force-theorem magnetic anisotropy (14 atoms, 6×6×6 k-mesh, spin-polarised): 97 s on 4 vCPUs (Intel Xeon)."]}}